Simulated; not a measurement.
{"formula": "Bi2CoAlO6", "space_group": "R3", "property": "surface energy and band edges", "of": {"face": "(1 0 -1 1)", "terminations": ["half a plane of O, with Bi at 0.09 Å, O at 0.30 Å, O at 0.43 Å and Al at 1.28 Å beneath it as cut", "half a plane of O, with Co at 0.90 Å, O at 1.77 Å and O at 1.91 Å beneath it as cut"]}, "method": {"name": "r²SCAN+U (U = 2.3 eV on Co) on a slab, with HSE06 for the band edges that are marked so", "program": "dft", "known_error": "We haven't tested such a face's values against measurement."}, "notes": ["The slab has no spin, so any moment that Co would take up at the face is left out.", "The cut leaves half of one plane on each side, and a face that ends in a whole plane can have very different values.", "The slab's two sides differ, so its energy and stress are their means, and any pair of numbers is in the order of the terminations.", "With a U, the d or f electrons at a face may have several states, and no other was sought.", "The slab is bare and stoichiometric. A learned potential (PET-OMat) chose its cut and starting positions, from which r²SCAN+U relaxed it, with its middle held. A reconstruction may have been missed.", "The remaining notes are on the crystal's structure and ground state.", "In a compound of low-spin Fe, Co or Ni without moments, the gap in r²SCAN+U can be too wide as well as too narrow."], "caution": "Some of these results are doubtful; see the notes after them.", "structure": {"cell": {"a": 5.378, "c": 13.248}, "sites": [["Bi", "3a", 0, 0, 0], ["Bi", "3a", 0, 0, 0.4981], ["Al", "3a", 0, 0, 0.2277], ["Co", "3a", 0, 0, 0.723], ["O", "9b", 0.1233, 0.3438, 0.2986], ["O", "9b", 0.1236, 0.7761, 0.7988]], "relaxed_in": "r²SCAN+U (U = 2.3 eV on Co)", "starting_structure": "a guess, made by putting other elements into a known structure and scaling its cell", "slab": {"atoms": 100, "thickness_A": 22.0, "surface_cell": {"a": 5.4, "b": 9.33, "gamma": 90.3}}}, "values": {"mean_surface_energy_J_per_m2": 1.5, "ionisation_energy_eV": null, "electron_affinity_eV": null, "mean_tensile_surface_stress_averaged_over_directions_N_per_m": -0.9, "outer_atoms_move_out_from_slab_middle_A": [{"O": -0.23}, {"O": -0.22}]}, "ground_state": {"method": "r²SCAN+U", "program": "dft", "energy_above_hull_meV_per_atom": 89, "magnetic_order": "none"}, "notes_on_the_results": {"notes": ["Once relaxed, the slab seems to have an electric field inside, which tilts its levels from one face to the other. So its levels are unreliable, and aren't given as values.", "The surface stress isn't converged with thickness: a thinner slab gives -0.6 N/m.", "The cut breaks 11.9 Bi–O (2.34 to 2.47 Å), 9.9 Co–O (1.92 to 1.95 Å) and 2.0 Al–O (1.88 Å) bonds per nm², besides 9.9 Bi–O (2.99 Å) contacts, for the two new faces together.", "The values leave out spin–orbit coupling, which takes the crystal's gap from 2.07 to 2.02 eV, and can move both band edges.", "Another cut of this face, which the learned potential puts about as low or lower, wasn't calculated to the end or failed a check."]}, "run_times": {"this_property": ["The learned potential PET-OMat, first guess at the structure, which DFT may not use (10 atoms): 8 s on 4 vCPUs (Intel Xeon).", "The learned potential PET-OMat, screening and relaxations of candidate slabs, 5 runs (at most 128 atoms): from 80 s (1 face) to 8.1 min (13 faces) on 16 vCPUs, summing to 15 min.", "r²SCAN+U single point, 23 runs: from 16 s (20 atoms, 72 k-points) to 16 min (160 atoms, 44 k-points, cell with vacuum) on 16 vCPUs, summing to 74 min.", "r²SCAN+U single point, 5 runs (10 atoms): from 16 s (96 k-points) to 24 s (112 k-points) on 4 vCPUs (Intel Xeon), summing to 1.7 min.", "r²SCAN+U relaxation in a fixed cell, 2 runs (cell with vacuum): 54 s (60 atoms, 6 k-points, 8 steps) and 4.2 min (100 atoms, 15 k-points, 7 steps) on 16 vCPUs (Intel Xeon).", "r²SCAN+U single point with band energies (100 atoms, 24 k-points, bands at 22 k-points, cell with vacuum): 7.3 min on 16 vCPUs (Intel Xeon).", "r²SCAN+U single point with band energies, 2 runs (10 atoms, bands at 1 k-point): 8 s (4×4×4 k-mesh) and 14 s (98 k-points) on 4 vCPUs (Intel Xeon).", "HSE06 single point with band energies (10 atoms, 98 k-points, bands at 3 k-points): 24 s on 16 vCPUs (Intel Xeon).", "HSE06 single point (60 atoms, 6 k-points, cell with vacuum): 3.5 min on 16 vCPUs (Intel Xeon).", "Together these used 28 vCPU-hours.", "These runs were for 7 cuts of its faces together."]}}